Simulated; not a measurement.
{"formula": "Na3AgSn2O6", "space_group": "C2/m", "property": "Bader charges", "method": {"name": "r²SCAN, with Bader's analysis of the density", "program": "our DFT code", "known_error": "In our tests on over 100 crystals, our DFT code's and VASP's mean charges of an element differed by 0.01 e in the median, and by about 0.3 e at most, in perchlorates, where our DFT code's match a calculation with all the electrons."}, "notes": ["A Bader charge is not an oxidation state: in a salt it's usually smaller, and in an alloy it also counts how the atoms share the space.", "Our own script averages the atoms' charges, and gives any maximum of the density on a bond between two like atoms of a non-metal or metalloid to those atoms.", "The values leave out spin–orbit coupling.", "The remaining notes are on the crystal's structure and ground state.", "r²SCAN puts Cu's and Ag's filled d levels too high, so such a compound's gap is typically 0.8 to 1.5 eV too narrow, and can close."], "values": {"mean_charges_e": {"Na": 0.87, "Ag": 0.55, "Sn": 2.47, "O": -1.35}, "mean_basin_volumes_Å3": {"Na": 8.1, "Ag": 17.6, "Sn": 10.3, "O": 14.4}}, "structure": {"cell": {"a": 5.632, "b": 9.703, "c": 5.8, "beta": 109.77}, "sites": [["Na", "2a", 0, 0, 0], ["Na", "4g", 0, 0.346, 0], ["Ag", "2d", 0, 0.5, 0.5], ["Sn", "4h", 0, 0.1677, 0.5], ["O", "4i", 0.1914, 0, 0.7166], ["O", "8j", 0.2327, 0.1914, 0.2848]], "relaxed_in": "r²SCAN", "starting_structure": "a calculated one, made by putting other elements into a structure from the Materials Project or the Crystallography Open Database and relaxing it with the learned potential PET-OMat"}, "ground_state": {"method": "r²SCAN", "program": "our DFT code", "energy_above_hull_meV_per_atom": 40, "magnetic_order": "none"}, "run_times": {"this_property": ["Our DFT code, r²SCAN single point with Bader charges (12 atoms, 256 k-points): 35 s on 4 vCPUs (Intel Xeon)."]}}